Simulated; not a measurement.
{"material": "perovskite SrHfO₃ with 2 Na for Sr and 1 O vacancy in 8 formula units, in the lowest arrangement found, stress-free", "wanted": "its permittivity, soft modes and gap, as a capacitor's dielectric", "series": ["perovskite SrMO₃ with 2 Na for Sr and 1 O vacancy in 8 formula units, in the lowest arrangement found, stress-free: M changes", "perovskite SrHfO₃ with 2 M for Sr and 1 O vacancy in 8 formula units, in the lowest arrangement found, stress-free: M changes", "perovskite AHfO₃ with 2 Na for A and 1 O vacancy in 8 formula units, in the lowest arrangement found, stress-free: A changes"], "method": "Plane-wave PAW DFT in VASP 6.6.1 (a patched build, r10 and r13), at 0 K and without spin, in a neutral periodic cell, Sr₆Na₂Hf₈O₂₃. It has a cutoff of 600 eV, mostly the GW potentials, a correction for Pulay stress, and 8 k-points, moved a quarter of a step off Γ. The learned potential PET-MAD relaxed all 7 distinct arrangements of the added and missing atoms. It then searched for distortions from 188 shaken starts, and PBEsol relaxed its lowest 6 minima and went on from the lowest. The arrangements had two searches, of which the second and longer favoured symmetric ones, and replaced the first only if PBEsol put it 3 meV per formula unit lower. As the cell repeats, its added Na atoms form endless rows of sites under 4 Å apart. Each functional relaxed the atoms and the lattice itself, and went on downhill wherever a vibration at Γ was unstable, alone or with a strain, whose stiffness was taken from the learned potential. So only distortions with this cell's period were tried. Force constants are by central differences: along all 114 directions in PBEsol, and along the soft and polar ones (28 in r²SCAN+rVV10 and 25 in the LDA) in the others, with PBEsol's between the rest. Optical permittivities and Born charges are by perturbation theory, which VASP doesn't have for meta-GGAs. So each permittivity that is labelled r²SCAN+rVV10 has that functional's structure and forces, but PBEsol's optical part and Born charges on that structure. For fields of 1 MV/cm, the atoms are relaxed at fixed strain under the field's forces on their zero-field Born charges, with the symmetry that the field leaves. Gaps are on a finer mesh through Γ. A hybrid's is for the r²SCAN+rVV10 structure, as PBEsol's gap there plus the hybrid's change from it on a coarse mesh. The dielectric-dependent hybrid is PBE0 with its share of exact exchange set to 1 over PBEsol's mean optical permittivity there. In r²SCAN+rVV10 the force on an atom of Na has a numerical ripple as it crosses the real-space grid. That was measured by sliding the whole crystal rigidly, at one k-point, and taken off the force constants, though some of it remains in the structure and in the values in a field. ", "definitions": "Permittivities are relative and at fixed strain, for one domain with classical ions at 0 K, and have no part from moving walls, hopping defects or carriers. a, b and c are the conventional axes of the ideal perovskite structure, as this cell deforms them. Where it shears them, values along a, b and c are along the three perpendicular directions that lie nearest to them. A mean is a third of the trace. A numerical range is for every force constant being 0.1 eV/Å² stiffer or softer, and a permittivity is given as over a value where a direction that carries a dipole is too flat to resolve. The permittivity between two fields is the change in electric displacement over the change in field, each applied to the relaxed cell. An axis's soft mode is the lowest transverse vibration that gives at least a tenth of the ions' permittivity along it, or else the one that gives most. Where several give about a tenth, a slight change in the forces can change which that is. A negative frequency is an imaginary one. A polar distortion is one that allows a polarisation which the ions on their ideal sites wouldn't, and may be only a dopant's off-centring. Shifts are from the nearest ideal sites, less the anions' mean shift. Their polarisation has no part from the electrons, and includes that of the atoms that move around a dopant or vacancy, which isn't ferroelectricity. Space groups hold within 0.012 Å, and coordinations are Hoppe's effective ones. A cell's framework is the bonds of the cations on Hf's sites, up to 1.3 times each one's mean length. The cell counts as its phase while it keeps most of the ideal framework's bonds, gains few others, and keeps roughly its shape, so it may be tilted, distorted, or rebuilt around a dopant.", "known_errors": ["Against measurements, where the first method is judged by marks that were set beforehand. In these checks alone, a cell with any polar distortion counts as having a 1/ε of 0, since none of the measured crystals is ferroelectric.", "1/ε of zirconates, hafnates, scandates and like perovskites at room temperature, in r²SCAN+rVV10, PBEsol and the LDA: 22 values are off by a mean 10%, 13% and 11%, or with signs −2.5%, −8% and −2.3% (mark 20%). That passes.", "1/ε between undoped oxides or their axes, in r²SCAN+rVV10, PBEsol and the LDA: 20 changes are off by 23%, 24% and 26% of their mean size (mark 50%); the sign is right in 20, 20 and 20 of 20 (mark 80%). That passes. Scored again afterwards, with each polar cell's own permittivity: 20 changes are off by 24%, 26% and 26% of their mean size; the sign is right in 20, 19 and 20 of 20.", "1/ε with doping or alloying, in rutile, perovskites and MgO, where Al in rutile has only a sign, in r²SCAN+rVV10, PBEsol and the LDA: 7 changes are off by 132%, 122% and 136% of their mean size (mark 50%); the sign is right in 8, 5 and 7 of 10 (mark 80%). That misses. Scored again afterwards, with each polar cell's own permittivity: 7 changes are off by 62%, 72% and 63% of their mean size; the sign is right in 8, 6 and 7 of 10.", "The permittivity in a field has no check against measurements for such oxides.", "Undoped oxides' soft modes at room temperature, in r²SCAN+rVV10, PBEsol and the LDA: 11 values are off by a mean 17%, 27% and 15%, or with signs −14%, −27% and −9% (mark 15%). That misses.", "Undoped oxides' lattice constants at room temperature, in r²SCAN+rVV10, PBEsol and the LDA: 12 values are off by a mean 0.2%, 0.3% and 1.2%, or with signs −0.2%, −0.3% and −1.2% (mark 0.5%). That passes.", "Undoped oxides' optical permittivity, which for the first method is PBEsol's on its structure, in r²SCAN+rVV10, PBEsol and the LDA: 7 values are off by a mean 15%, 16% and 15%, or with signs 15%, 16% and 15% (mark 10%). That misses.", "Undoped oxides' gaps, mostly optical ones, in HSE06, the dielectric-dependent hybrid, r²SCAN+rVV10, PBEsol and the LDA: 18 values are off by a mean 8%, 6%, 29%, 42% and 40%, or with signs −2.6%, 3.0%, −29%, −42% and −40% (mark 10%); 11 changes are off by 38%, 20%, 38%, 48% and 43% of their mean size (mark 50%); the sign is right in 10, 11, 10, 9 and 10 of 11 (mark 80%). That passes.", "A ferroelectric cell's permittivity is that of one frozen domain. So a dopant or strain that makes it more polar can lower it here, and yet raise it at room temperature, by bringing the Curie point nearer. No such permittivity has a check against measurements.", "A finer k-mesh moved a soft mode's force constant by up to 0.1 eV/Å² in rutile, anatase and SrTiO₃, which is about 3% of a permittivity of 100, and 30% of one of 1,000. Equivalent axes can differ by as much. Four cases were repeated whole on finer meshes, which moved their gaps by under 1%.", "In the first 63 repeats in Quantum ESPRESSO, with other potentials, PBEsol's 1/ε differed by a median 3%. Soft crystals differed more: KTaO₃'s permittivity was about 330 here and 2,500 there, and BaO's 109 and 75.", "A doped cell is one arrangement, and not an average over them. So the arrangement, and the cell's shape, can decide the sign of a change, and of a trend with the share.", "The learned potential slightly favours polar forms. Of the first 135 cells that were searched again from another seed, two ended lower, by 1 and 4 meV per formula unit. "], "static_permittivity_along_a_b_c": {"r²SCAN+rVV10": [25.5, 25.5, 24.0], "PBEsol": [28.2, 29.2, 26.1], "LDA": [26.1, 26.8, 24.1]}, "mean_static_permittivity": {"r²SCAN+rVV10": 25.0, "PBEsol": 27.8, "LDA": 25.7}, "principal_static_permittivities": {"r²SCAN+rVV10": [21.9, 25.5, 27.6], "PBEsol": [23.8, 29.2, 30.5], "LDA": [22.2, 26.8, 28.1]}, "optical_permittivity_along_a_b_c": {"PBEsol on the r²SCAN+rVV10 structure": [4.3, 4.23, 4.31], "PBEsol": [4.3, 4.23, 4.31], "LDA": [4.33, 4.26, 4.33]}, "along b (the most polarisable axis in PBEsol)": {"static_permittivity's_numerical_range": {"r²SCAN+rVV10": [24.8, 26.3], "PBEsol": [28.2, 30.4], "LDA": [25.9, 27.9]}, "permittivity_between_fields_of_±1_MV_per_cm": {"r²SCAN+rVV10": 25.5, "PBEsol": 29.1, "LDA": 26.7}, "polarisation_gained_in_each_field_uC_per_cm2": {"r²SCAN+rVV10": [2.17, 2.17], "PBEsol": [2.49, 2.49], "LDA": [2.28, 2.28]}, "energy_stored_in_each_field_J_per_cm3": {"r²SCAN+rVV10": [1.08, 1.08], "PBEsol": [1.24, 1.24], "LDA": [1.14, 1.14]}}, "soft_mode_along_a_b_c_per_cm": {"r²SCAN+rVV10": [232, 95, 211], "PBEsol": [73, 89, 204], "LDA": [78, 94, 208]}, "its_share_of_the_ions'_permittivity": {"r²SCAN+rVV10": [0.22, 0.12, 0.12], "PBEsol": [0.15, 0.14, 0.16], "LDA": [0.19, 0.11, 0.16]}, "the_cell's_lowest_and_highest_optical_vibration_per_cm": {"PBEsol": [56, 878]}, "gap_eV": {"r²SCAN+rVV10": 3.16, "PBEsol": 2.82, "LDA": 2.85, "HSE06": 4.27, "dielectric-dependent hybrid": 4.87}, "dielectric-dependent_hybrid's_share_of_exact_exchange": 0.234, "space_group": {"r²SCAN+rVV10": "Pm, with a polar distortion", "PBEsol": "Pm, with a polar distortion", "LDA": "Pm, with a polar distortion"}, "a_b_c_A": {"r²SCAN+rVV10": [4.043, 4.084, 4.06], "PBEsol": [4.042, 4.084, 4.059], "LDA": [4.004, 4.048, 4.023]}, "angles_deg": {"r²SCAN+rVV10": [90.0, 89.6, 90.0], "PBEsol": [90.0, 89.5, 90.0], "LDA": [90.0, 89.5, 90.0]}, "volume_per_formula_unit_A3": {"r²SCAN+rVV10": 67.03, "PBEsol": 67.0, "LDA": 65.2}, "mean_polar_shift_of_Hf_along_a_b_c_A": {"r²SCAN+rVV10": [-0.018, 0.0, -0.007], "PBEsol": [-0.021, 0.0, -0.007], "LDA": [-0.024, 0.0, -0.011]}, "polarisation_of_the_ions'_shifts_by_formal_charges_uC_per_cm2": {"r²SCAN+rVV10": 4.6, "PBEsol": 5.2, "LDA": 6.1}, "mean_angle_at_the_anions_that_join_octahedra_deg": {"r²SCAN+rVV10": 157.0, "PBEsol": 156.5, "LDA": 155.3}, "what_explains_them_in_r²SCAN+rVV10": {"by_element": {"Sr": {"mean_bond_A": 2.673, "shortest_bond_A": 2.445, "coordination": 8.1, "largest_shift_A": 0.24, "mean_PBEsol_born_charge_along_a_b_c_e": [2.44, 2.51, 2.42]}, "Na": {"mean_bond_A": 2.536, "shortest_bond_A": 2.415, "coordination": 5.3, "largest_shift_A": 0.35, "mean_PBEsol_born_charge_along_a_b_c_e": [1.12, 1.17, 1.2]}, "Hf": {"mean_bond_A": 2.063, "shortest_bond_A": 1.932, "coordination": 5.7, "largest_shift_A": 0.22, "mean_PBEsol_born_charge_along_a_b_c_e": [5.62, 5.18, 5.66]}, "O": {"largest_shift_A": 0.65, "mean_PBEsol_born_charge_along_a_b_c_e": [-2.69, -2.56, -2.7]}}, "framework's_bonds": {"ideal": 46, "lost": 0, "new": 0}, "cations_on_the_sites_beside_each_anion_vacancy": ["Hf Hf"], "valence_edge": {"over_the_mean_potential_at_the_oxygen_cores_eV": 121.71, "elements'_shares": {"O": 0.95}}, "conduction_edge": {"over_the_mean_potential_at_the_oxygen_cores_eV": 124.87, "elements'_shares": {"Hf": 0.56, "O": 0.27, "Sr": 0.17}}}, "changes": {"from": "perovskite SrHfO₃, stress-free", "1000 over the mean static permittivity": {"r²SCAN+rVV10": 3.6, "PBEsol": 2.6, "LDA": 2.9, "methods_agree_on_the_sign": "yes"}, "the permittivity between fields of ±1 MV/cm along the most polarisable axis": {"r²SCAN+rVV10": -2.6, "PBEsol": -2.3, "LDA": -2.5, "methods_agree_on_the_sign": "yes"}, "the gap, in eV": {"r²SCAN+rVV10": -1.62, "PBEsol": -1.36, "LDA": -1.29, "HSE06": -1.59, "dielectric-dependent hybrid": -1.52, "methods_agree_on_the_sign": "yes"}}, "r²SCAN+rVV10_structure": {"cell_A": [[8.086, 0.0, 0.031], [0.0, 8.168, 0.0], [0.031, 0.0, 8.119]], "fractional_positions": {"Sr": "0.9791 0.0000 0.9825; 0.9722 0.0000 0.5019; 0.0021 0.5000 0.5113; 0.4872 0.0000 0.9893; 0.5040 0.0000 0.4996; 0.5103 0.5000 0.5282", "Na": "0.9725 0.5000 0.9697; 0.5352 0.5000 0.9887", "Hf": "0.2572 0.2733 0.2399; 0.2462 0.2504 0.7547; 0.2572 0.7267 0.2399; 0.2462 0.7496 0.7547; 0.7493 0.2506 0.2505; 0.7456 0.2527 0.7562; 0.7493 0.7494 0.2505; 0.7456 0.7473 0.7562", "O": "0.2253 0.1896 0.0075; 0.0088 0.2593 0.2886; 0.2779 0.2747 0.4951; 0.9968 0.2102 0.7253; 0.2879 0.0000 0.7188; 0.2253 0.8104 0.0075; 0.0088 0.7407 0.2886; 0.3058 0.5000 0.1917; 0.2779 0.7253 0.4951; 0.9968 0.7898 0.7253; 0.1983 0.5000 0.7659; 0.7791 0.2772 0.0041; 0.4940 0.1901 0.2359; 0.7891 0.0000 0.2307; 0.7222 0.2192 0.5042; 0.4956 0.2892 0.7810; 0.7155 0.0000 0.7815; 0.7791 0.7228 0.0041; 0.4940 0.8099 0.2359; 0.7187 0.5000 0.2904; 0.7222 0.7808 0.5042; 0.4956 0.7108 0.7810; 0.7768 0.5000 0.7138"}}, "run_times": ["a search with the learned potential PET-MAD (39 atoms): 219 s on 16 vCPUs (AMD EPYC).", "a search with the learned potential PET-MAD (39 atoms): 353 s on 32 vCPUs (Intel Xeon).", "PBEsol relaxation in VASP, 7 runs (39 atoms): 364 to 685 s each on 32 vCPUs (AMD EPYC, Intel Xeon).", "PBEsol forces on displaced atoms in VASP, 8 runs (39 atoms): 1,056 to 1,962 s each on 32 vCPUs (AMD EPYC, Intel Xeon).", "r²SCAN+rVV10 relaxation in VASP, 2 runs (39 atoms): 1,062 to 1,750 s each on 32 vCPUs (AMD EPYC, Intel Xeon).", "PBEsol permittivity and Born charges by perturbation theory in VASP, 2 runs (39 atoms): 1,078 to 1,733 s each on 32 vCPUs (AMD EPYC, Intel Xeon).", "r²SCAN+rVV10 forces on displaced atoms in VASP, 10 runs (39 atoms): 684 to 1,345 s each on 32 vCPUs (AMD EPYC, Intel Xeon).", "r²SCAN+rVV10 forces on a crystal that slides across the grid in VASP, 5 runs (39 atoms): 316 to 1,762 s each on 16 vCPUs (AMD EPYC, Intel Xeon).", "r²SCAN+rVV10 relaxation under constant forces in VASP, 2 runs (39 atoms): 906 to 1,318 s each on 32 vCPUs (AMD EPYC, Intel Xeon).", "r²SCAN+rVV10 levels on a fine mesh in VASP (39 atoms): 825 s on 32 vCPUs (AMD EPYC).", "PBEsol relaxation under constant forces in VASP (39 atoms): 311 s on 32 vCPUs (AMD EPYC).", "PBEsol levels on a fine mesh in VASP, 2 runs (39 atoms): 306 to 370 s each on 32 vCPUs (Intel Xeon).", "LDA relaxation in VASP (39 atoms): 597 s on 32 vCPUs (AMD EPYC).", "LDA forces on displaced atoms in VASP, 4 runs (39 atoms): 169 to 1,034 s each on 32 vCPUs (AMD EPYC, Intel Xeon).", "LDA permittivity and Born charges by perturbation theory in VASP (39 atoms): 1,875 s on 32 vCPUs (Intel Xeon).", "LDA relaxation under constant forces in VASP (39 atoms): 195 s on 32 vCPUs (AMD EPYC).", "LDA levels on a fine mesh in VASP (39 atoms): 343 s on 32 vCPUs (Intel Xeon).", "HSE06 single point in VASP (39 atoms): 944 s on 32 vCPUs (AMD EPYC).", "dielectric-dependent hybrid single point in VASP (39 atoms): 957 s on 32 vCPUs (Intel Xeon)."]}